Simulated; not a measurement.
{"film": "Ni", "face": "Ni(111)", "precursor": "NiCp2", "co_reactants": ["N2H4"], "abbreviations": {"CpH": "cyclopentadiene, C5H6", "Cp": "cyclopentadienyl, C5H5"}, "about": "A calculated cycle of thermal atomic layer deposition (ALD), in growth on one face of the film itself, so it says nothing of nucleation on another material. Its values are calculated, and use a measurement only where they say so. The precursor and the process may never have been tried, and volatility wasn't calculated. * marks an adsorbed species, (g) a gas and (s) a solid. Formulas show which atoms are joined, and no multiple bonds.", "caveat": "In rev-vdW-DF2's tests of this slab with Cl, CO and an adatom, a finer k-mesh than the energies' moved an energy of adsorption by up to 0.01 eV (0.8%), a wider cell (where the site was the same) by 0.007 eV (0.4%), and more held layers by 0.01 eV (0.6%), where the percentages are of those energies' mean size. r²SCAN+rVV10 makes the clean slab a stronger magnet than rev-vdW-DF2 does (0.81 μB an atom against 0.65), and can stand apart on it: counted from CH₄ and H₂, it puts a C atom 0.48 eV higher, against at most 0.13 on the pure metals without spin.", "series": ["Thermal ALD on Ni(111) with N2H4, in which the metal's precursor changes", "Thermal ALD on Ni(111) from NiCp2, in which the co-reactant changes", "Thermal ALD from NiCp2 and N2H4, in which the film or its face changes"], "conditions": "NiCp2 at 10 Pa for 2 s, then N2H4 at 100 Pa for 10 s, each followed by 5 s in vacuum.", "method": {"slab": "The slab was cut from the crystal at rev-vdW-DF2's lattice (a = 3.497 Å), and is 6.1 Å thick, with its lowest 50% of atoms held. It's a magnet in rev-vdW-DF2, with up to 0.7 μB on an atom, and the learned potentials that proposed its structures take no spin.", "dft": "Plane-wave PAW DFT in our DFT code. Each adsorbed fragment and each step was calculated alone on a slab about 11 to 14 Å wide. Learned potentials proposed poses and paths, and rev-vdW-DF2 gave the structures and the adsorbates' harmonic vibrations. r²SCAN+rVV10, optB88-vdW and RPBE are single points on those. optB88-vdW is close kin to rev-vdW-DF2, so their agreement shows little. RPBE has no dispersion, and can leave a molecule unbound on those structures, which acts as a false barrier to its landing, so its kinetics means little for bulky precursors.", "network": "The steps were listed by rule: the loss of each ligand, the scissions of small fragments, chosen transfers of H and of ligands, and the ways to volatile products. A step outside that list may be faster. A metal complex or silane that any of our cycles doses is taken only in the pose in which it lands, even where a step makes it on the face. Some have a form that is lower by 0.2 to about 2 eV, so such a step can be far too slow. A larger ligand breaks down only by the one or two routes that a rough search with the learned potential PET-MAD found easiest, and takes H in one order. That choice matters: for one Ru precursor, adding other cycles' carbon fragments cut the growth 7 to 600 times, and the precursor's own deposition thousands of times.", "rates": "Harmonic transition-state theory, on the adsorbates' own modes less a saddle's lowest, with those under 50 cm⁻¹ raised to that, and ideal gases with their full entropy. There's no tunnelling, and equivalent paths count once. Diffusion and a molecule's landing in its adsorbed state are assumed to have no barrier. An atom joins or leaves a solid, with no barrier, as a bare adatom. On a flat face a lone one usually lies well above the solid, so the last ligand may leave more easily at a real step or island. A metal atom can also do so with one of the face's O, as at a kink, and in a further run with one halogen. Either can give etching, which may or may not be real. Where DFT's layers of a compound film's own elements, or of Al or Zn, gather into islands, atoms also pass straight between those and the solids, which can speed etching as well as growth, though a step's values are a lone adatom's. Other atoms first have to leave theirs.", "simulation": "Our own mean-field rate equations, with 15 sites a nm² and nothing fitted to measurements, ran from the clean face for up to 100 cycles. Residues can go on building up for thousands, so even a growth that isn't marked as still changing may later fall, or stop. By-products never return, one with a metal, Si or B but no C or H leaves no faster than its vapour pressure in that functional allows (where it isn't also a reactant, and the calculated solids and 100 Pa of O2 can make it up; RPBE's is often many powers of ten above the others', and can give false etching), and the face keeps its structure. In a cycle, residues stay on top and block the face, and a solid that their chemical potentials favour is only noted. The precursor was also run by itself, on the steps that all its cycles on this face share, and once more with its metal's carbides, nitrides, oxides and phosphides free to grow and one atomic layer of the film within reach. Any carbon of its own can also become graphite, with no barrier, in a third such run, and in no other. In those three its own O, and its N except on a nitride, are crowded as its other fragments are. No other solid has a surface of its own, so the model can miss the growth of an oxide that ends a real window. The cycles ended sooner only where they repeated exactly, or were very slow to integrate. Any others are marked as still changing if their deposit varied by over 5% plus 0.005 atoms a nm² in the last 30, unless they swing. A swing's mean can depend on the time steps. Bare foreign adatoms that are under 1e-20 a site name no solid, unless the face also holds islands of them, or bare carbon chains.", "crowding": "A fragment's binding weakens as in DFT's layers of it, or of one with the same two or more atoms other than H, and steeply beyond the densest, which a small cell can make too sharp for a large ligand. Any other, and NH3, is raised by the layer's spreading pressure times its van der Waals footprint, and if it's volatile by at most its binding. Any attraction in DFT's layers is left out, unless single atoms gather into islands. A gas with a calculated vapour pressure counts as volatile above 1e-4 Pa, a sharp switch that can itself start or stop the growth. Only this cycle's own layers lend their curves, so another cycle on this face may crowd the same fragment differently. A molecule that may lie on top of the layer takes almost no room, so one that evaporates slowly can pile up past a layer. A metal complex's saddle is raised as its reactants are, and any other by the mean of its two sides. There are no hydrogen bonds between unlike species, so NH3 and H2O are hindered too much. In 5678 of our rev-vdW-DF2 calculations of a fragment or a saddle in a layer of another, made after this rule was chosen, the mean rise was 0.52 eV, and 0.80 eV by this rule, whose mean error was 0.50 eV (77% of the rises' mean size). 40% of those layers were of O, CO, Cl or F, and 75% on pure metals. A full layer can jam, since a step's products need their whole size in it, which can give a false lack of growth. Growth can be very sensitive to those sizes: making one residue 7% smaller cut one cycle's a hundredfold, and giving fragments that differ only in H their own sizes, in place of one, moved some onsets by over 200 K, in several functionals alike. The model also assumes that H crowds only H, that bare metal atoms crowd only each other, that a co-reactant's own O, N, halogen, Si, B, Al or Zn species crowd only each other (but for O beside a halide or oxide precursor), and that all the rest crowd each other. In DFT's layers those groups do crowd each other. The assumption stands in for a real layer's defects and for reactions on top of it, so the groups' amounts can add up to more than a real face holds. One further run has a single group. Where a layer was calculated in two cells, and its lone fragment binds more strongly in the wider one than in the narrower, that gain is left out, as is any smaller repulsion."}, "checks_against_measurements": ["This model missed our pass mark against published processes (70% of each outcome right, and temperatures within 50 K, better than guessing their median and 75% in order). So did an earlier version, whose cases guided its changes. It ran at its own doses, on flat faces, and is fitted to no case, but wasn't built blind to any. Growth counted, self-limited or not, at any temperature that the paper tried, unless one foreign solid stayed favoured. The figures are rev-vdW-DF2's. Its new cases are too few for a pass. Of 6 processes that grew the metal, it grew it in 3, but all of those are just old cases with one more dose. In 6 that grew an oxide or a nitride, it grew no metal, but nothing else either. For 7 precursors, its temperatures of decomposition were a mean 219 K from the published ones (42% of the absolute temperature; +162 K with its sign), or 120 K (23%; +40 K) if their carbon can become graphite, against 85 K for guessing their median. Many of the published ones are only upper bounds, and one is disputed. On the old cases, which are no test of the changes, it grew the metal in 19 of the 24 that did (RPBE in 4, and rev-vdW-DF2 in 2 if every adsorbate crowds every other), and wrongly in 3 of the 11 that didn't. It was off by 78 K (16%; +58 K) in 18 lowest reported temperatures of growth, against 47 K for guessing, and by 267 K (50%; +255 K) in 8 of decomposition, or 126 K (24%; +37 K) with graphite, against 86 K. Temperatures outside 50 to 650 °C count as those ends, and without graphite 9 of the 15 precursors didn't decompose below 650 °C. Most of the processes that grew the metal burn the ligands of Ru, Rh or Ir, and none confirms the model's growth from a chloride, or of a silicide or an aluminide.", "The model also missed our pass mark on published processes for Co, Cu, Ni, Pt, W and four nitrides, with no silicide or aluminide among them. They were listed beforehand, but the model was then changed after runs on closely related cycles, and a few weren't calculated. In rev-vdW-DF2 it grew the metal in 13 of 15 that did (7 if every adsorbate crowds every other, and 4 in RPBE), though two of those were only a Cu precursor's own decomposition. The count stayed at 13 until more of nitrogen's steps were added, which made it 14, but that came after these results had been seen, so the gain is no test. It grew the metal in just 2 of 12 more that had been set aside as poorer tests. It grew a conducting nitride in 2 of 10 that did, and only from 450 °C. Of 28 that gave an oxide, another nitride or nothing, it wrongly grew the conductor in 11 (4 with that crowding), and nothing in 14. With O₂ or O₃ as the only co-reactant, all 12 processes of Co, Cu, Ni and W really gave oxides, but it gave the metal in 7. It was off by a mean 122 K (23% of the absolute temperature; +89 K with its sign) in 11 lowest reported temperatures of growth, most of all on the nitrides, against 79 K for guessing their median. In 11 temperatures of decomposition, many only bounds and none on Cu or Ni, it was off by 264 K (51%; +264 K), or 135 K (26%; +84 K) with graphite, against 66 K. Those figures count as 650 °C the 2 that didn't grow below that, and the 7 that didn't decompose (1 with graphite).", "Against the tabulated enthalpies of 26 whole reactions of 12 precursors (halides, carbonyls and RuO₄), for each molecule of precursor, the mean absolute error was 1.57 eV (47% of the mean size) in rev-vdW-DF2, 1.59 (47%) in r²SCAN+rVV10, 1.94 (57%) in optB88-vdW and 1.76 (52%) in RPBE. Every one was too far uphill in every method, so the methods' spread doesn't show this error. VASP repeated three of them in all but RPBE, and was a further 0.05 to 0.36 eV uphill (2% to 13% of the error). In rev-vdW-DF2, 93 differences between them of over 0.3 eV (5.1 on average) were 15% off, and 95% had the right sign. So rev-vdW-DF2 missed our pass mark (0.5 eV and 15%). For 3 that burn two precursors' ligands, the mean absolute error was 5.53 eV (8.9% of the mean size) in rev-vdW-DF2, 4.46 (7.1%) in r²SCAN+rVV10, 5.67 (9.1%) in optB88-vdW and 4.88 (7.8%) in RPBE. So rev-vdW-DF2 missed our pass mark (the same).", "Against 15 barriers of small molecules on Ru, Rh, Ir and NiAl, derived from measurements (three are those of functionals that match molecular beams, one of them RPBE), the mean absolute error was 0.41 eV (46% of the mean size) in rev-vdW-DF2, 0.50 (55%) in r²SCAN+rVV10, 0.35 (39%) in optB88-vdW and 0.16 (18%) in RPBE. On average rev-vdW-DF2 put the 7 from the gas 0.56 eV (77%) too low, the 5 splittings on the surface 0.29 eV (31%) too low and the 3 recombinations 0.28 eV (22%) too high. In rev-vdW-DF2, 29 differences between them of over 0.2 eV (0.87 on average) were 58% off, and 86% had the right sign. So rev-vdW-DF2 missed our pass mark (0.2 eV and 25%, with differences under 50% off and 85% right in sign). RPBE met it. Trends between faces are barely tested. No measured case had a halogen, a precursor or a large ligand, or was on Mo or a silicide.", "Against 9 binding energies of H, O and small molecules on Ru, Rh and Ir, derived from measurements, the mean absolute error was 0.33 eV (29% of the mean size) in rev-vdW-DF2, 0.49 (43%) in r²SCAN+rVV10, 0.33 (29%) in optB88-vdW and 0.29 (25%) in RPBE. In rev-vdW-DF2, all of them were too strong. RPBE's error is mostly that of NH₃ and two alkanes, which it binds too weakly or not at all. In rev-vdW-DF2, 7 differences between them of over 0.2 eV (0.61 on average) were 25% off, and 100% had the right sign. So rev-vdW-DF2 missed our pass mark (0.2 eV and 25%, with differences under 50% off and 85% right in sign). Trends between faces are barely tested. No measured case had a halogen, a precursor or a large ligand, or was on Mo or a compound."], "this_network": {"fragments": 67, "steps": {"with a saddle": 88, "with no saddle on their lowest proposed path": 1, "with an estimated top": 2}, "layers": 13}, "how_steps_are_given": "Each functional's list is the reaction energy and the barrier (electronic, in eV), and log10 of the rate constant per second at 200, 300 and 400 °C. All are for the bare face, and count from reactants that lie apart, so crowding changes them. A rate is the constant times each reactant's coverage, and a landing's is for one site at its dose's pressure. The bonds and the prefactor are rev-vdW-DF2's, and the prefactor goes with the electronic barrier at 300 °C. The lists of fastest steps rank only scissions, chosen transfers and desorption, and not additions or most other reverse steps, which may be faster.", "cycle": {"simulation": "rev-vdW-DF2's at 350 °C", "outcome": "self-limited growth", "its last cycle's balance for each Ni atom, to two figures, without traces but with side reactions, which an endless supply of gas can make huge": "NiCp2(g) + 1500 N2H4(g) → Ni(s) + 1.7 NHNH(g) + 10 HCN(g) + 3000 H2(g) + 1500 N2(g)", "route": "One closed route along that cycle's net flows, for one unit of Ni. Others run beside it, so its net reaction needn't be the balance.", "net": {"reaction": "NiCp2(g) + 5 N2H4(g) → Ni(s) + 10 HCN(g) + 10 H2(g)", "electronic energy, and free energy at 200, 300 and 400 °C with each gas at 1 bar, in eV": {"rev-vdW-DF2": [9.71, -2.52, -4.49, -6.48], "r²SCAN+rVV10": [11.55, -0.69, -2.65, -4.65], "optB88-vdW": [8.69, -3.55, -5.51, -7.51], "RPBE": [7.99, -4.24, -6.21, -8.2]}, "agreement": "The functionals agree on the sign at 300 °C, where they differ by up to 3.56 eV, or 76% of its mean size.", "by_other_methods": {"about": "Enthalpy at 298 K, partly from measurement. The gases and the solid's free atoms are in each method, in Gaussians, with rev-vdW-DF2's vibrations. The atoms condense by their elements' measured enthalpies of sublimation (CRC Handbook, 2000), and a compound forms from its elements in rev-vdW-DF2. It has no spin–orbit coupling, whose lowering of a heavy atom would put deposition further downhill. No rate or simulation uses it. Against the tabulated enthalpies of 12 reductions of gaseous halides and oxides by H₂, the mean absolute error was 0.46 eV (20% of the mean size) in ωB97M-V, 0.55 (23%) in ωB97M(2) and 0.35 (15%) in CCSD(T). So ωB97M-V missed our pass mark (0.5 eV and 15%). On the 26 reactions by which the slabs' methods were checked, the mean absolute error was 0.72 eV (21% of the mean size) in ωB97M-V, 0.85 (25%) in ωB97M(2) and 0.32 (9.4%) in CCSD(T). On the 3 that burn ligands, the mean absolute error was 1.68 eV (2.7% of the mean size) in ωB97M-V, 1.68 (2.7%) in ωB97M(2) and 0.32 (2.1%) in CCSD(T) (on the 1 that gave a value). No scored case had Rh or Ir. The double hybrid ωB97M(2) can break down on Ni and Co complexes: it gives 4.0 eV for Ni(CO)4 → Ni + 4 CO, over twice CCSD(T)'s 1.9. No scored case had Co.", "enthalpy_at_25_°C_eV": {"CCSD(T)": 5.62, "ωB97M-V": 6.58, "ωB97M(2)": 6.45}}}, "doses": [{"dose": "NiCp2", "sum": "NiCp2(g) → Ni(s) + CCHCHC* + 2 CCHC* + 3 H2(g)", "steps": [{"step": "NiCp2(g) → NiCp2*", "rev-vdW-DF2": [-1.74, 0.0, 3.8, 3.7, 3.7], "r²SCAN+rVV10": [-1.64, 0.0, 3.8, 3.7, 3.7], "optB88-vdW": [-1.64, 0.0, 3.8, 3.7, 3.7], "RPBE": [0.05, 0.05, -1.2, -1.0, -0.8]}, {"step": "NiCp2* → Ni(Cp)* + (Cp)*", "note": "Its top isn't a converged saddle, but is held where a learned potential's was.", "rev-vdW-DF2": [-1.81, 0.5, 7.1, 7.9, 8.4], "r²SCAN+rVV10": [-1.78, 0.47, 7.4, 8.1, 8.7], "optB88-vdW": [-1.85, 0.55, 6.5, 7.4, 8.0], "RPBE": [-1.52, 0.67, 5.3, 6.4, 7.2], "log10_prefactor": 12.2}, {"step": "Ni(Cp)* → Ni* + (Cp)*", "rev-vdW-DF2": [0.13, 0.41, 8.2, 8.8, 9.2], "r²SCAN+rVV10": [0.18, 0.49, 7.2, 8.0, 8.6], "optB88-vdW": [0.22, 0.5, 7.1, 7.9, 8.5], "RPBE": [0.79, 1.14, 0.3, 2.3, 3.7], "bonds_at_the_saddle": "Ni–C 2.63 Å", "log10_prefactor": 12.3}, {"step": "(Cp)* → CHCHCHCHCH*", "times": "2", "rev-vdW-DF2": [0.52, 0.9, 3.6, 5.2, 6.3], "r²SCAN+rVV10": [0.49, 0.91, 3.6, 5.1, 6.3], "optB88-vdW": [0.61, 0.97, 2.9, 4.6, 5.8], "RPBE": [0.7, 1.02, 2.4, 4.2, 5.4], "bonds_at_the_saddle": "C–C 2.04 Å", "log10_prefactor": 13.2}, {"step": "CHCHCHCHCH* → CHCHCCHCH* + H*", "times": "2", "rev-vdW-DF2": [-0.2, 0.35, 10.6, 11.0, 11.4], "r²SCAN+rVV10": [-0.29, 0.24, 11.8, 12.1, 12.2], "optB88-vdW": [-0.19, 0.39, 10.2, 10.7, 11.1], "RPBE": [-0.16, 0.39, 10.1, 10.7, 11.1], "bonds_at_the_saddle": "C–H 1.65 Å", "log10_prefactor": 14.1}, {"step": "CHCHCCHCH* → CHCHCCHC* + H*", "times": "2", "rev-vdW-DF2": [0.1, 0.72, 6.6, 7.8, 8.6], "r²SCAN+rVV10": [0.14, 0.75, 6.3, 7.5, 8.4], "optB88-vdW": [0.15, 0.77, 6.0, 7.3, 8.2], "RPBE": [0.17, 0.8, 5.7, 7.0, 7.9], "bonds_at_the_saddle": "C–H 1.79 Å", "log10_prefactor": 14.1}, {"step": "CHCHCCHC* → CCHCCHC* + H*", "times": "2", "rev-vdW-DF2": [0.12, 0.75, 6.4, 7.6, 8.4], "r²SCAN+rVV10": [0.19, 0.8, 5.8, 7.1, 8.0], "optB88-vdW": [0.17, 0.81, 5.8, 7.1, 8.0], "RPBE": [0.2, 0.84, 5.4, 6.8, 7.8], "bonds_at_the_saddle": "C–H 1.80 Å", "log10_prefactor": 14.2}, {"step": "CCHCCHC* → CCHC* + CHC*", "times": "2", "rev-vdW-DF2": [0.48, 1.47, -1.6, 1.1, 3.0], "r²SCAN+rVV10": [0.52, 1.54, -2.3, 0.5, 2.5], "optB88-vdW": [0.52, 1.48, -1.6, 1.1, 2.9], "RPBE": [0.51, 1.53, -2.2, 0.6, 2.6], "bonds_at_the_saddle": "C–C 2.15 Å", "log10_prefactor": 14.0}, {"step": "2 CHC* → CCHCHC*", "rev-vdW-DF2": [-0.29, 1.1, 1.1, 3.2, 4.6], "r²SCAN+rVV10": [-0.21, 1.11, 1.0, 3.1, 4.5], "optB88-vdW": [-0.34, 1.11, 1.0, 3.1, 4.6], "RPBE": [-0.37, 1.12, 0.9, 3.0, 4.5], "bonds_at_the_saddle": "C–C 1.98 Å", "log10_prefactor": 12.8}, {"step": "2 H* → H2*, with no saddle by assumption", "times": "3", "note": "Many starts of H2* fell apart as they relaxed on the learned potential PET-MAD, so the simulation lets it split and rejoin with no saddle, beside any path that has one. DFT didn't test that.", "reaction_energy_eV": {"rev-vdW-DF2": 0.82, "r²SCAN+rVV10": 0.85, "optB88-vdW": 0.79, "RPBE": 0.76}}, {"step": "H2* → H2(g)", "times": "3", "rev-vdW-DF2": [0.26, 0.26, 11.8, 12.2, 12.4], "r²SCAN+rVV10": [0.35, 0.35, 10.9, 11.4, 11.7], "optB88-vdW": [0.2, 0.2, 12.5, 12.7, 12.9], "RPBE": [0.0, 0.0, 13.0, 13.1, 13.1], "log10_prefactor": 14.4}, {"step": "Ni* → Ni(s)", "reaction_energy_eV": {"rev-vdW-DF2": -1.17, "r²SCAN+rVV10": -1.26, "optB88-vdW": -1.11, "RPBE": -1.05}}]}, {"dose": "N2H4", "sum": "CCHCHC* + 5 N2H4(g) + 2 CCHC* → 10 HCN(g) + 7 H2(g)", "steps": [{"step": "CCHCHC* → 2 CHC*", "rev-vdW-DF2": [0.29, 1.38, -0.5, 2.0, 3.8], "r²SCAN+rVV10": [0.21, 1.32, 0.2, 2.5, 4.2], "optB88-vdW": [0.34, 1.45, -1.2, 1.4, 3.3], "RPBE": [0.37, 1.49, -1.6, 1.1, 3.0], "bonds_at_the_saddle": "C–C 1.98 Å", "log10_prefactor": 14.2}, {"step": "N2H4(g) → N2H4*", "times": "5", "rev-vdW-DF2": [-1.29, 0.0, 5.2, 5.1, 5.1], "r²SCAN+rVV10": [-1.46, 0.0, 5.2, 5.1, 5.1], "optB88-vdW": [-1.28, 0.0, 5.2, 5.1, 5.1], "RPBE": [-0.39, 0.0, 4.5, 4.0, 3.7]}, {"step": "CCHC* → CHC* + C*", "times": "2", "rev-vdW-DF2": [0.23, 1.26, 0.3, 2.6, 4.2], "r²SCAN+rVV10": [0.21, 1.19, 1.1, 3.3, 4.8], "optB88-vdW": [0.25, 1.28, 0.1, 2.5, 4.1], "RPBE": [0.34, 1.33, -0.3, 2.1, 3.8], "bonds_at_the_saddle": "C–C 2.03 Å", "log10_prefactor": 13.8}, {"step": "N2H4* → 2 NH2*", "times": "5", "rev-vdW-DF2": [-1.44, 0.54, 9.0, 9.8, 10.4], "r²SCAN+rVV10": [-1.59, 0.63, 8.0, 9.0, 9.7], "optB88-vdW": [-1.46, 0.48, 9.6, 10.3, 10.9], "RPBE": [-1.36, 0.51, 9.3, 10.1, 10.7], "bonds_at_the_saddle": "N–N 2.11 Å", "log10_prefactor": 14.5}, {"step": "CHC* → CH* + C*", "times": "4", "rev-vdW-DF2": [0.44, 1.3, -0.6, 1.7, 3.4], "r²SCAN+rVV10": [0.66, 1.51, -2.8, -0.1, 1.8], "optB88-vdW": [0.42, 1.31, -0.7, 1.6, 3.3], "RPBE": [0.5, 1.35, -1.1, 1.3, 3.1], "bonds_at_the_saddle": "C–C 1.96 Å", "log10_prefactor": 13.2}, {"step": "NH2* → NH* + H*", "times": "10", "rev-vdW-DF2": [-0.38, 0.74, 7.2, 8.2, 9.0], "r²SCAN+rVV10": [-0.31, 0.8, 6.5, 7.7, 8.5], "optB88-vdW": [-0.32, 0.82, 6.3, 7.5, 8.3], "RPBE": [-0.23, 0.87, 5.7, 7.0, 8.0], "bonds_at_the_saddle": "N–H 1.36 Å", "log10_prefactor": 14.7}, {"step": "CH* → C* + H*", "times": "4", "rev-vdW-DF2": [0.43, 1.3, 0.7, 3.0, 4.5], "r²SCAN+rVV10": [0.42, 1.27, 1.0, 3.2, 4.7], "optB88-vdW": [0.48, 1.36, 0.1, 2.5, 4.1], "RPBE": [0.58, 1.43, -0.7, 1.8, 3.5], "bonds_at_the_saddle": "C–H 1.73 Å", "log10_prefactor": 14.4}, {"step": "NH* → H* + N*", "times": "10", "rev-vdW-DF2": [0.29, 1.37, 0.8, 3.1, 4.7], "r²SCAN+rVV10": [0.36, 1.47, -0.3, 2.2, 3.9], "optB88-vdW": [0.32, 1.43, 0.2, 2.6, 4.3], "RPBE": [0.35, 1.4, 0.5, 2.8, 4.4], "bonds_at_the_saddle": "N–H 1.39 Å", "log10_prefactor": 15.1}, {"step": "C* + N* → CN*", "times": "10", "rev-vdW-DF2": [-0.42, 1.44, -1.7, 1.0, 2.8], "r²SCAN+rVV10": [-0.78, 1.46, -1.9, 0.7, 2.6], "optB88-vdW": [-0.45, 1.45, -1.8, 0.9, 2.7], "RPBE": [-0.55, 1.4, -1.2, 1.3, 3.1], "bonds_at_the_saddle": "C–N 1.88 Å", "log10_prefactor": 13.6}, {"step": "CN* + H* → HCN*", "times": "10", "rev-vdW-DF2": [-0.07, 1.0, 3.3, 5.2, 6.5], "r²SCAN+rVV10": [0.06, 1.1, 2.3, 4.3, 5.7], "optB88-vdW": [-0.07, 1.02, 3.1, 5.0, 6.3], "RPBE": [-0.09, 1.0, 3.3, 5.2, 6.5], "bonds_at_the_saddle": "C–H 1.66 Å", "log10_prefactor": 13.9}, {"step": "HCN* → HCN(g)", "times": "10", "rev-vdW-DF2": [1.7, 1.7, -0.9, 2.2, 4.3], "r²SCAN+rVV10": [1.92, 1.92, -3.2, 0.3, 2.7], "optB88-vdW": [1.55, 1.55, 0.7, 3.5, 5.4], "RPBE": [0.83, 0.83, 8.3, 9.8, 10.8], "log10_prefactor": 17.1}, {"step": "2 H* → H2*, with no saddle by assumption", "times": "7", "values": "as above"}, {"step": "H2* → H2(g)", "times": "7", "values": "as above"}]}]}, "competing_reactions": {"fastest_steps_of_each_reactant_and_ligand": {"NiCp2*": [{"step": "NiCp2* → Ni(Cp)* + (Cp)*", "values": "as above"}, {"step": "NiCp2* → Ni(cyclo[CCHCHCHCH])(Cp)* + H*", "rev-vdW-DF2": [-1.88, 0.82, 5.7, 7.0, 7.9], "r²SCAN+rVV10": [-1.97, 0.91, 4.8, 6.2, 7.3], "optB88-vdW": [-1.82, 0.93, 4.6, 6.1, 7.1], "RPBE": [-1.21, 1.05, 3.4, 5.0, 6.2], "bonds_at_the_saddle": "C–H 1.69 Å", "log10_prefactor": 14.2}, {"step": "NiCp2* + H* → Ni(Cp)* + CpH*", "note": "Its top isn't a converged saddle, but is held where a learned potential's was.", "rev-vdW-DF2": [-1.16, 5.4, 6.5, 7.3], "r²SCAN+rVV10": [-1.06, 0.61, 6.2, 7.2, 7.9], "optB88-vdW": [-1.27, 0.73, 4.9, 6.2, 7.0], "RPBE": [-1.0, 0.9, 3.1, 4.6, 5.7], "log10_prefactor": 12.5}, {"step": "NiCp2* → NiCp2(g)", "rev-vdW-DF2": [1.74, 1.74, -1.2, 2.0, 4.2], "r²SCAN+rVV10": [1.64, 1.64, 0.0, 2.9, 4.9], "optB88-vdW": [1.64, 1.64, -0.1, 2.9, 4.9], "RPBE": [-0.05, 0.0, 13.0, 13.1, 13.1], "log10_prefactor": 17.3}], "N2H4*": [{"step": "N2H4* → 2 NH2*", "values": "as above"}, {"step": "N2H4* → NH2NH* + H*", "rev-vdW-DF2": [-0.51, 0.92, 6.0, 7.3, 8.2], "r²SCAN+rVV10": [-0.64, 1.0, 5.1, 6.6, 7.6], "optB88-vdW": [-0.47, 0.96, 5.5, 6.9, 7.9], "RPBE": [-0.36, 0.99, 5.2, 6.6, 7.7], "bonds_at_the_saddle": "N–H 1.57 Å", "log10_prefactor": 15.4}, {"step": "N2H4* → N2H4(g)", "rev-vdW-DF2": [1.29, 1.29, 4.2, 6.4, 7.9], "r²SCAN+rVV10": [1.46, 1.46, 2.3, 4.8, 6.6], "optB88-vdW": [1.28, 1.28, 4.3, 6.5, 8.0], "RPBE": [0.39, 0.39, 13.0, 13.1, 13.1], "log10_prefactor": 17.7}], "(Cp)*": [{"step": "(Cp)* → CHCHCHCHCH*", "values": "as above"}, {"step": "(Cp)* → cyclo[CCHCHCHCH]* + H*", "rev-vdW-DF2": [0.67, 1.19, 2.2, 4.2, 5.6], "r²SCAN+rVV10": [1.25, 1.6, 3.7, 5.1], "optB88-vdW": [0.72, 1.24, 1.6, 3.7, 5.2], "RPBE": [0.74, 1.28, 1.2, 3.4, 4.9], "bonds_at_the_saddle": "C–H 1.89 Å", "log10_prefactor": 14.7}]}, "the_precursor_alone": {"about": "One dose and purge of the precursor on the clean face at 400 °C, in rev-vdW-DF2's simulation.", "gases_given_off_less_taken_up_per_nm2": {"H2(g)": 4.8, "NiCp2(g)": -1.7, "C2H2(g)": 0.012}, "left_on_each_nm2": {"CCHCHC*": 1.9, "CCHCCHC*": 0.88, "CCHC*": 0.85, "CHCCHC*": 0.72}, "one_of_its_routes": "NiCp2(g) → Ni(s) + 2 CCHCCHC* + 3 H2(g)", "steps": [{"step": "NiCp2(g) → NiCp2*", "values": "as above"}, {"step": "NiCp2* → Ni(Cp)* + (Cp)*", "values": "as above"}, {"step": "Ni(Cp)* → Ni* + (Cp)*", "values": "as above"}, {"step": "(Cp)* → CHCHCHCHCH*", "times": "2", "values": "as above"}, {"step": "CHCHCHCHCH* → CHCHCCHCH* + H*", "times": "2", "values": "as above"}, {"step": "CHCHCCHCH* → CHCHCCHC* + H*", "times": "2", "values": "as above"}, {"step": "CHCHCCHC* → CCHCCHC* + H*", "times": "2", "values": "as above"}, {"step": "2 H* → H2*, with no saddle by assumption", "times": "3", "values": "as above"}, {"step": "H2* → H2(g)", "times": "3", "values": "as above"}, {"step": "Ni* → Ni(s)", "values": "as above"}]}, "by_thermodynamics": {"about": "Each reactant's most favourable overall reaction by itself or with the film, whatever its rate, among the calculated solids and this network's gases, by rev-vdW-DF2's free energy at 300 °C.", "NiCp2": {"reaction": "NiCp2(g) → Ni(s) + 15/2 C(s) + 5/2 CH4(g)", "electronic energy, and free energy at 200, 300 and 400 °C with each gas at 1 bar, in eV": {"rev-vdW-DF2": [-5.53, -6.18, -6.31, -6.42], "r²SCAN+rVV10": [-5.37, -6.02, -6.15, -6.26], "optB88-vdW": [-5.64, -6.3, -6.43, -6.54], "RPBE": [-4.35, -5.0, -5.13, -5.24]}, "agreement": "The functionals agree on the sign at 300 °C, where they differ by up to 1.30 eV, or 22% of its mean size."}, "N2H4": {"reaction": "N2H4(g) → 2 H2(g) + N2(g)", "electronic energy, and free energy at 200, 300 and 400 °C with each gas at 1 bar, in eV": {"rev-vdW-DF2": [-0.21, -1.88, -2.13, -2.38], "r²SCAN+rVV10": [-0.06, -1.73, -1.98, -2.23], "optB88-vdW": [-0.34, -2.0, -2.25, -2.51], "RPBE": [-0.4, -2.07, -2.32, -2.57]}, "agreement": "The functionals agree on the sign at 300 °C, where they differ by up to 0.34 eV, or 16% of its mean size."}}, "decomposition_in_the_gas": {"method": "Single points in Gaussian bases in our DFT code, on PBE0-D3(BJ) structures, for the single steps that a search with the learned potential OrbMol-v2 found likeliest. Saddles have transition-state theory's rates, and bonds that break without one a ceiling, from rejoining at every collision. The rates are for 10 Pa of the vapour in 100 Pa of N2, and are forward ones alone, so less is lost where the products rejoin. Surfaces, chains and routes of several steps aren't counted, and can be far faster. Against 5 measured rates of silanes' and aluminium alkyls' eliminations at high pressure, the rates were off by a mean factor of 18.1 in ωB97M-V, 19.8 in PBE0-D3(BJ) and 86.0 in r²SCAN-D4. As free-energy barriers, in ωB97M-V, 8 differences between them of over 0.2 eV (0.68 on average) were 29% off, and 100% had the right sign. So ωB97M-V missed our pass mark (tenfold, with differences under 50% off and 85% right in sign). No transition metal's rate was checked, nor the slowing at low pressure. These rates aren't in the simulation.", "NiCp2": {"fastest_at_400_°C": "NiCp2 → NiCp + Cp", "doubts": ["Some of these results are doubtful; see the notes after them."], "log10 of a ceiling on the calculated channels' forward rate per second at 200, 300 and 400 °C": {"ωB97M-V": [-16.3, -10.0, -5.5], "PBE0-D3(BJ)": [-17.3, -10.8, -6.2], "r²SCAN-D4": [-20.6, -13.5, -8.5], "ωB97M(2)": [-19.8, -12.8, -7.9], "CCSD(T)": [-20.6, -13.5, -8.5]}, "notes_on_the_results": {"doubts": ["ωB97M-V's energy of NiCp2 → NiCp + Cp is 38 kJ/mol below CCSD(T)'s 390 (both electronic), so the main value is unsure."]}}, "N2H4": {"fastest_at_400_°C": "N2H4 → 2 NH2", "doubts": ["The total lacks N2H4 → NHNH + H2, which has no rate but may be faster."], "log10 of a ceiling on the calculated channels' forward rate per second at 200, 300 and 400 °C": {"ωB97M-V": [-16.7, -11.6, -8.0], "PBE0-D3(BJ)": [-16.1, -11.1, -7.6], "r²SCAN-D4": [-13.5, -9.0, -5.9], "ωB97M(2)": [-16.8, -11.7, -8.1], "CCSD(T)": [-15.6, -10.7, -7.3]}}}}, "simulated_growth": {"about": "Simulated every 25 °C. Growth is the metal's atoms a nm² in the last cycle, and counts from 0.15. It's unlimited, as in chemical vapour deposition, if it's over 30 or if a dose of the precursor by itself still deposits over a quarter as much after 200 to 1,900 s of it, on the shared steps, which lack any traps or routes that this cycle's add. That deposit may then still be changing, by tenfold or more. What one reactant deposits otherwise is named at about that share, and etching is a net loss of the metal. Such rates assume an endless supply of gas. Self-limited growth needn't be saturated, since the cycle may clear the residues that stop a reactant by itself. A window is where growth is self-limited, the metal's share of the deposit is within 9 at.% of the film's, the precursor doesn't go on depositing with its residues, and no foreign solid is named. One is named only if it's favoured at the end of every dose (in unlimited growth, of the precursor's), among the elements and the incomplete set of compounds, nearly all binary, that were calculated. The face also has to hold over one atom a nm² of each of its foreign elements, even if only in whole ligands, so a solid may be favoured within a window too. Of several, the one that gains most for each of its atoms is named, though another may be more stable. All four functionals put every checked deposition from a halide, a carbonyl or RuO4 too far uphill, by about half of its enthalpy's mean size, so a lack of growth, or etching, may be false even where they agree.", "doubt": "The precursor's carbon has no sink in the model's main runs, so any that stays shuts the face, and limits the growth by assumption. A lack of deposition by the precursor alone, or a window's upper end, is therefore no sign that it's stable. In the other limit, if its carbon can also become graphite with no barrier, which may be too easy, the precursor alone first goes on depositing at 275 °C in rev-vdW-DF2. Only bare C atoms and chains become graphite, so any other fragments can jam the face, and delay that by over 100 K. Near or below the simulated amounts of N*, DFT's layers rebuild the face or react, so their saturation is unsure, and a real face may go on reacting. Whether rev-vdW-DF2 has a window rests on which adsorbates are assumed to crowd each other.", "rev-vdW-DF2": {"outcomes": {"50 to 250 °C": "no growth of Ni, with solid C favoured", "275 °C": "self-limited growth, with solid C favoured", "300 to 650 °C": "self-limited growth"}, "°C": [100, 150, 200, 250, 300, 350, 400], "Ni in a cycle": [0, 0, 0, 0, 1.7, 1.7, 1.7], "Ni from the precursor alone, with no sink for its carbon": [0, 0, 0, 0, 0, 0, 0], "Ni from the precursor alone, if its residues can form solids, and its carbon graphite, with no barrier": [0, 0, 0, 0, 2.0, 6.4, 100], "still_changing_in_the_last_cycle": "50 °C", "earlier_cycles_that_did_grow_where_the_last_doesn't,_if_ten_or_more": {"50 °C": 15, "75 °C": 12}, "C left in broken ligands by its first dose": [15, 16, 16, 17, 17, 17, 17], "at_250_°C_where_the_cycles_give_no_growth": {"left_on_each_nm2": {"N*": 8.8, "CHCCHC*": 2.3, "CCHCHC*": 1.9, "CCHC*": 0.054}, "most_limiting_step": "2 N* → N2*, in the dose and purge of N2H4. Its barrier on the bare face is 1.95 eV. Made ten times faster both ways, it raises the growth a few cycles later from 0.0028 to 0.012, the most of 42 tried that pile up no residue. Over the last 20 of 200 more cycles the mean growth is 0.0095 with that haste, and 0.0026 without."}}, "r²SCAN+rVV10": {"outcomes": {"50 to 275 °C": "no growth of Ni, with solid C favoured", "300 to 325 °C": "self-limited growth, with solid C favoured", "350 to 650 °C": "self-limited growth"}, "°C": [100, 150, 200, 250, 300, 350, 400], "Ni in a cycle": [0.008, 0, 0, 0.0066, 0.26, 1.8, 1.7], "Ni from the precursor alone, with no sink for its carbon": [0.0055, 0, 0, 0, 0, 0, 0], "Ni from the precursor alone, if its residues can form solids, and its carbon graphite, with no barrier": [0.0056, 0, 0, 1.1, 3.1, 33, 460], "still_changing_in_the_last_cycle": "50 °C", "C left in broken ligands by its first dose": [13, 16, 17, 17, 17, 17, 17], "at_275_°C_where_the_cycles_give_no_growth": {"left_on_each_nm2": {"N*": 8.8, "CCHCHC*": 3.0, "CHCCHC*": 1.1, "NH*": 0.24}, "most_limiting_step": "C* + N* → CN*, in the dose and purge of N2H4. Its barrier on the bare face is 1.46 eV. Made ten times faster both ways, it raises the growth a few cycles later from 0.015 to 0.31, the most of 37 tried that pile up no residue. Over the last 20 of 200 more cycles the mean growth is 0.31 with that haste, and 0.015 without."}}, "optB88-vdW": {"outcomes": {"50 to 275 °C": "no growth of Ni, with solid C favoured", "300 °C": "self-limited growth, with solid Ni3N (which is unstable to its elements at 300 °C, and so stands for an impure film) favoured", "325 to 650 °C": "self-limited growth"}, "°C": [100, 150, 200, 250, 300, 350, 400], "Ni in a cycle": [0, 0, 0, 0, 1.6, 1.7, 1.7], "Ni from the precursor alone, with no sink for its carbon": [0, 0, 0, 0, 0, 0, 0], "Ni from the precursor alone, if its residues can form solids, and its carbon graphite, with no barrier": [0, 0, 0, 0, 1.9, 6.5, 92], "C left in broken ligands by its first dose": [14, 16, 16, 16, 16, 17, 17], "at_275_°C_where_the_cycles_give_no_growth": {"left_on_each_nm2": {"N*": 8.4, "CCHCHC*": 3.3, "CHCCHC*": 0.75, "CCHCCHC*": 0.14}, "most_limiting_step": "C* + N* → CN*, in the dose and purge of N2H4. Its barrier on the bare face is 1.45 eV. Made ten times faster both ways, it raises the growth a few cycles later from 0.008 to 0.78, the most of 45 tried that pile up no residue. Over the last 20 of 200 more cycles the mean growth is 1.6 with that haste, and 0.008 without."}}, "RPBE": {"outcomes": {"50 to 650 °C": "no growth of Ni"}, "°C": [100, 150, 200, 250, 300, 350, 400], "Ni in a cycle": [0, 0, 0, 0, 0, 0, 0], "Ni from the precursor alone, with no sink for its carbon": [0, 0, 0, 0, 0, 0, 0], "Ni from the precursor alone, if its residues can form solids, and its carbon graphite, with no barrier": [0, 0, 0, 0, 0, 0, 0], "C left in broken ligands by its first dose": [0, 0, 0, 0, 0, 0, 0], "at_400_°C_where_the_cycles_give_no_growth": {"left_on_each_nm2": {"N*": 1.8}, "most_limiting_step": "NiCp2* → Ni(Cp)* + (Cp)*, in the dose and purge of NiCp2. Its barrier on the bare face is 0.67 eV. Made ten times faster both ways, it raises the growth a few cycles later from 6.3e-06 to 5.7e-05, the most of 45 tried that pile up no residue. Over the last 20 of 200 more cycles the mean growth is 5.7e-05 with that haste, and 6.3e-06 without."}}, "rev-vdW-DF2, if every adsorbate crowds every other": {"50 to 100 °C": "no growth of Ni, with solid Ni3N (which is unstable to its elements at 300 °C, and so stands for an impure film) favoured", "125 to 350 °C": "no growth of Ni, with solid C favoured", "375 to 400 °C": "self-limited growth, with solid C favoured", "425 to 650 °C": "self-limited growth"}}, "one_simulated_cycle": {"about": "Cycle 3 of rev-vdW-DF2's simulation at 350 °C, on each nm². Only the largest amounts are given.", "doses": [{"dose": "NiCp2", "gases_given_off_less_taken_up": {"H2(g)": 4.7, "NiCp2(g)": -1.7, "N2(g)": 0.16, "HCN(g)": 0.041}, "left_after_its_purge": {"N*": 4.1, "CCHCHC*": 1.7, "CHCCHC*": 1.1, "CCHCCHC*": 0.78, "CCHC*": 0.69}}, {"dose": "N2H4", "gases_given_off_less_taken_up": {"H2(g)": 5200, "N2H4(g)": -2600, "N2(g)": 2600, "HCN(g)": 17, "NHNH(g)": 2.9, "NH3(g)": 0.065, "CpH(g)": 0.0091}, "left_after_its_purge": {"N*": 4.5}}]}, "simulated_window_up_to_400_°C": {"rev-vdW-DF2": "300 to 400 °C", "r²SCAN+rVV10": "350 to 400 °C", "optB88-vdW": "325 to 400 °C", "RPBE": "none", "agreement": "The functionals disagree on whether there is one.", "rev-vdW-DF2, if every adsorbate crowds every other": "none", "what the precursor's own deposition leaves of each window if its carbon can also become graphite with no barrier": {"rev-vdW-DF2": "none", "r²SCAN+rVV10": "none", "optB88-vdW": "none"}, "caveat": "Within rev-vdW-DF2's window, a long dose of the precursor by itself favours solid C. It might go on decomposing on that solid, which the model can't show, so a real window may end far lower.", "solids_within_a_cycle": "At 350 °C rev-vdW-DF2 favours solid C after NiCp2, by 1.05 eV an atom; and Ni3N (which is unstable to its elements at 300 °C, and so stands for an impure film) after N2H4, by 0.10 eV an atom. The model keeps such atoms on top, for another dose to remove, so a real film may be less pure, or that solid.", "self-limited growth, without the window's other conditions": {"rev-vdW-DF2": "275 to 400 °C", "r²SCAN+rVV10": "300 to 400 °C", "optB88-vdW": "300 to 400 °C", "RPBE": "none"}}}